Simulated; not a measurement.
{"formula": "RbFe2F6", "space_group": "Pnma", "property": "refractive index and optical absorption", "method": {"name": "r²SCAN+U by independent particles, moved to HSE06's gap, without excitons, local fields, phonons or spin–orbit coupling", "program": "dft", "known_error": "We have no test on magnets, and in our tests on 54 other crystals with direct gaps over 1.2 eV, it missed the refractive index measured below the gap by 3% on average."}, "notes": ["In a magnet one shift for all transitions is crude, and those within an ion's own shell, which colour many such crystals, are missing. Its magnetic order, with its orbitals, has less symmetry than the given structure, and so adds to any difference between polarisations. Domains, or warmth, would average that part out.", "The onsets share the error of HSE06's gap. In our tests on 44 magnetic insulators of 3d metals, HSE06 missed the measured gap, mostly an edge of absorption, by 0.7 eV on average, and was usually too wide.", "Coordinates of k are in the reciprocal axes of the conventional cell.", "The remaining notes are on the crystal's structure and ground state.", "In our tests on five chlorides and bromides, the gap in r²SCAN with a U was up to 1.5 eV too narrow. We have tested no fluoride, whose gap may be several eV too narrow.", "r²SCAN+U can choose the wrong magnetic order, or give one to a crystal that really has none."], "structure": {"cell": {"a": 6.973, "b": 7.469, "c": 10.166}, "sites": [["Rb", "4c", 0.0061, 0.25, 0.3786], ["Fe", "4a", 0, 0, 0], ["Fe", "4c", 0.2005, 0.25, 0.7299], ["F", "4c", 0.0682, 0.25, 0.0343], ["F", "4c", 0.4309, 0.25, 0.8404], ["F", "8d", 0.1212, 0.0094, 0.8302], ["F", "8d", 0.2429, 0.5644, 0.0776]], "relaxed_in": "r²SCAN+U (U = 2.5 eV on Fe)", "starting_structure": "a measured one from the Crystallography Open Database"}, "values": {"refractive_index_at_long_wavelengths": 1.56, "electronic_permittivity": 2.42, "refractive_index_at_589_nm": 1.56, "refractive_index_at_589_nm_by_polarisation": {"along a": 1.56, "along b": 1.54, "along c": 1.58}, "birefringence_at_long_wavelengths": 0.038, "birefringence_at_589_nm": 0.042, "abbe_number": null, "onset_of_direct_absorption_at_1_per_μm_eV": 1.49, "onset_above_band_gap_eV": 0.0, "onset_of_direct_absorption_at_10_per_μm_eV": 2.73, "direct_absorption_at_589_nm_per_μm": 0, "efficiency_of_an_ideal_solar_cell_0.5_μm_thick_by_direct_absorption_percent": 8.0}, "ground_state": {"method": "r²SCAN+U", "program": "dft", "energy_above_hull_meV_per_atom": 0, "magnetic_order": "antiferromagnetic"}, "notes_on_the_results": {"notes": ["Every transition is moved up by 0.60 eV, which makes the least direct gap 1.49 eV, as in HSE06. That is also its band gap.", "The transition across r²SCAN+U's least direct gap, at the zone-boundary point k = (0, 0.5, 0.5), is forbidden or nearly so: its Kane energy 2|p|²/m is under 0.01 eV. No transition at that point up to 3.0 eV higher has a mean Kane energy of 1 eV.", "Up to 8 eV, the mean ε₂, smoothed by 0.1 eV, has 5 peaks, of which the lowest in energy and the most prominent are 0.34 at 2.7 eV, 0.46 at 3.7 eV, 0.49 at 5.0 eV and 1.4 at 6.1 eV.", "The mean index doesn't rise from 656 nm to 486, where it is 1.54 and 1.53, so it has no Abbe number.", "Sunlight (AM1.5G) offers 29.2 mA/cm² above the band gap of 1.49 eV, of which a film 500 nm thick on a mirror, with no reflection at its front, absorbs 7.5. With only the radiative loss of a perfect absorber with that gap, a film's efficiency would be 8.0%."]}, "run_times": {"this_property": ["HSE06 single point with band energies (36 atoms, 18 k-points, bands at 6 k-points, spin-polarised): 1.7 min on 32 vCPUs (AMD EPYC).", "r²SCAN+U single point with independent-particle optics (36 atoms, 72 k-points, 36-point k-mesh for the optics, 317 bands, k·p interpolation between the k-points, spin-polarised): 3.5 min on 16 vCPUs (AMD EPYC).", "r²SCAN+U single point with independent-particle optics (36 atoms, 72 k-points, 1 k-point for the optics, 87 empty bands, spin-polarised): 5.8 min on 16 vCPUs (AMD EPYC).", "Together these used 3.4 vCPU-hours."]}}